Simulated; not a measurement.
{"formula": "CuInS2", "space_group": "I-42d", "property": "the electronic and static permittivities, Born charges and optical vibrations at Γ", "method": {"name": "the dielectric response, starting from the crystal as relaxed in r²SCAN+D4", "program": "our DFT code", "run_in": "r²SCAN+D4", "as_run": ["Our DFT code calculated the response to a field by perturbation theory in r²SCAN, and the vibrations at Γ from displacements in r²SCAN+D4, for the relaxed crystal."], "by_quantity": ["birefringence: r²SCAN, of the electrons alone, at long wavelengths; in size", "electronic permittivity: r²SCAN", "refractive index: r²SCAN, of the electrons alone, at long wavelengths"], "in_general": "Perturbation theory gives the electronic permittivity and, except in most magnets, the Born charges. Where it can't take the ground state's functional, another stands in. Harmonic vibrations give the ions' part. Against measurements, r²SCAN's electronic permittivity was typically 5% off (HSE06's 2%), at worst 31% high or 66% low, and the top frequency 3%. Across 120 crystals, r²SCAN's static permittivity was typically 4% off below 20, and 21% above. Our DFT code gives the electrons' response and force constants. A repeat uses VASP. Our own scripts take slopes where runs give only forces or Berry phases, impose symmetry and sum rules, find the modes, and apply Gonze and Lee's formulas.", "caveats": ["In our tests r²SCAN's ε∞ was 7% above measurement in GaAs, but 29% in Cu₂O, whose band edge has d states."]}, "notes": ["Our DFT code calculated the response to a field by perturbation theory in r²SCAN, and the vibrations at Γ from displacements in r²SCAN+D4, for the relaxed crystal."], "caution": "Some of these results are doubtful; see the notes after them.", "structure": {"cell": {"a": 5.498, "c": 11.098}, "sites": [["Cu", "4a", 0, 0, 0], ["In", "4b", 0, 0, 0.5], ["S", "8d", 0.2213, 0.25, 0.125]], "relaxed_in": "r²SCAN+D4", "starting_structure": "a measured one from the Crystallography Open Database"}, "values": {"electronic_permittivity": "9.03 (in r²SCAN)", "static_permittivity": 11.8, "refractive_index": "3.006 (in r²SCAN)", "birefringence": "0.045 (in r²SCAN)", "lowest_optical_vibration_at_Γ_in_cm⁻¹": 71, "highest_vibration_at_Γ_without_the_longitudinal_shift_in_cm⁻¹": 326, "highest_vibration_at_Γ_with_the_longitudinal_shift_in_cm⁻¹": 344}, "notes_on_the_results": {"notes": ["Electronic permittivity ε∞, with the ions held: 9.12 in the plane of a and b and 8.86 along c, with a mean of 9.03. Well below the gap and above the vibrations, the mean gives a refractive index of 3.006, and the birefringence is 0.045, with the lower index for a field along c. In r²SCAN, whose gaps are usually too narrow, the least direct gap is only 0.40 eV, so the index and the figures that follow from it may be too large. In our tests r²SCAN's ε∞ was 7% above measurement in GaAs, but 29% in Cu₂O, whose band edge has d states.", "Born charges in e, as means over directions: Cu +0.85, In +2.90, S −1.87 (principal values −2.77, −1.65 and −1.19).", "Static permittivity, with the ions free and the cell held: 11.6 in the plane of a and b and 12.2 along c, with a mean of 11.8. Of the 2.80 that the ions add to the mean, 0.99 comes from the vibration at 246 cm⁻¹ (kinetic energy 77% S and 14% Cu), 0.71 from that at 237 cm⁻¹ (73% S and 20% Cu) and 0.49 from that at 298 cm⁻¹ (81% S and 16% In). The lowest vibration that adds 0.1 or more is at 80 cm⁻¹ (53% Cu, 36% In and 12% S), and adds 0.12. The polar vibrations' mean frequency, weighted by what each adds and taken over inverse squares, is 219 cm⁻¹.", "Optical vibrations at Γ, without the longitudinal shift, in cm⁻¹: 71* (×2), 80*, 87* (×2), 94, 140* (×2), 157, 237*, 246* (×2), 284, 292, 298* (×2), 316* (×2), 322, 324*, 326. Those marked * are infrared-active. The lowest one's kinetic energy is 58% Cu, 28% In and 14% S, and the highest one's 87% S and 11% In. With the field that a long polar wave brings, the highest frequency in any direction is 344 cm⁻¹."], "on_the_method": {"caveats": ["In r²SCAN, whose gaps are usually too narrow, the least direct gap is only 0.40 eV, so the index and the figures that follow from it may be too large."]}}, "run_times": {"this_calculation": ["Our DFT code, r²SCAN+D4 finite-difference Γ-point phonons with their ground state (8 atoms, 245 k-points): 45 s on 16 vCPUs (AMD EPYC).", "Our DFT code, r²SCAN DFPT permittivity and Born charges with their ground state (8 atoms, 245 k-points, 7,488-point non-uniform k-mesh for the field's response in a reduced basis): 13 min on 32 vCPUs (AMD EPYC).", "Together these used 7.3 vCPU-hours."]}}